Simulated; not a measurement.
{"formula": "RbNbH2Cl8", "space_group": "P-1", "property": "electric field gradients and quadrupole couplings", "method": {"name": "r²SCAN+rVV10", "program": "dft", "known_error": "In our tests on 74 crystals, 83 quadrupole couplings of various elements lay typically 10% from the measured ones, and within 25% four times in five, though small ones can be far off."}, "notes": ["The gradients are for atoms at rest. Vzz is the tensor's principal value of largest size. A coupling is the size of eQVzz/h, for the isotope's tabulated quadrupole moment Q (Stone, IAEA, INDC(NDS)-0833, 2021). A site's number counts its element's sites in the structure's order.", "Our tests had no ²H.", "The remaining notes are on the crystal's structure and ground state.", "The gap of a halide in r²SCAN+rVV10 is typically 25 to 35% too narrow, by our tests."], "caution": "Some of these results are doubtful; see the notes after them.", "values": {"sites": {"Rb": {"Vzz_1e21_V_per_m2": -2.9, "asymmetry": 0.47, "isotope": "87Rb", "quadrupole_coupling_size_MHz": 9.37, "highest_NQR_line_MHz": 4.86}, "Nb": {"Vzz_1e21_V_per_m2": -1.32, "asymmetry": 0.98, "isotope": "93Nb", "quadrupole_coupling_size_MHz": 10.2, "highest_NQR_line_MHz": 1.56}, "H": {"Vzz_1e21_V_per_m2": 2.16, "asymmetry": 0.01, "isotope": "2H", "quadrupole_coupling_size_MHz": 0.149, "highest_NQR_line_MHz": 0.112}, "Cl1": {"Vzz_1e21_V_per_m2": 7.6, "asymmetry": 0.15, "Vzz_axis": "towards a neighbouring Nb", "isotope": "35Cl", "quadrupole_coupling_size_MHz": 15.0, "highest_NQR_line_MHz": 7.53}, "Cl2": {"Vzz_1e21_V_per_m2": 7.27, "asymmetry": 0.19, "Vzz_axis": "towards a neighbouring Nb", "isotope": "35Cl", "quadrupole_coupling_size_MHz": 14.4, "highest_NQR_line_MHz": 7.23}, "Cl3": {"Vzz_1e21_V_per_m2": 7.32, "asymmetry": 0.57, "Vzz_axis": "towards a neighbouring Nb", "isotope": "35Cl", "quadrupole_coupling_size_MHz": 14.5, "highest_NQR_line_MHz": 7.6}, "Cl4": {"Vzz_1e21_V_per_m2": 28.4, "asymmetry": 0.13, "Vzz_axis": "towards a neighbouring H", "isotope": "35Cl", "quadrupole_coupling_size_MHz": 56.1, "highest_NQR_line_MHz": 28.1}}}, "structure": {"cell": {"a": 6.168, "b": 6.567, "c": 8.088, "alpha": 75.25, "beta": 77.8, "gamma": 85.82}, "sites": [["Rb", "1a", 0, 0, 0], ["Nb", "1g", 0, 0.5, 0.5], ["H", "2i", 0.43, 0.2905, 0.1891], ["Cl", "2i", 0.0569, 0.5261, 0.7748], ["Cl", "2i", 0.1799, 0.8231, 0.3684], ["Cl", "2i", 0.3427, 0.314, 0.4582], ["Cl", "2i", 0.4863, 0.2331, 0.0423]], "relaxed_in": "r²SCAN+rVV10", "starting_structure": "a calculated one from the Alexandria database"}, "ground_state": {"method": "r²SCAN+rVV10", "program": "dft", "energy_above_hull_meV_per_atom": 27, "magnetic_order": "none"}, "notes_on_the_results": {"notes": ["By Löwdin's projections, Cl1's p orbital along the axis of Vzz holds 1.71 electrons, and the two across it 1.84 each on average; Cl3's p orbital along the axis of Vzz holds 1.70 electrons, and the two across it 1.82 each on average; Cl4's p orbital along the axis of Vzz holds 1.41 electrons, and the two across it 1.98 each on average. These counts move charge from anions to cations, so they compare only between sites with like neighbours, and to about 0.03 electron. In our tests such counts followed large changes of a gradient, but not always those of about 10%.", "Where the asymmetry is near 1, Vzz's sign and axis say little.", "The remaining notes are on the crystal's structure and ground state.", "The crystal's strongest bonds, judged by their lengths, formed layers before its relaxation, and now form a three-dimensional network."]}, "run_times": {"this_property": ["r²SCAN+rVV10 single point with electric field gradients (12 atoms, 120 k-points): 11 s on 16 vCPUs (Intel Xeon).", "r²SCAN+rVV10 single point (12 atoms, 120 k-points): 13 s on 16 vCPUs (Intel Xeon).", "Together these used 6.4 vCPU-minutes."]}}